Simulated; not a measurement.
{"formula": "Ca2CrO4Cl", "space_group": "Pbcm", "property": "orbital make-up of the electronic states", "method": {"name": "r²SCAN+U (U = 1 eV on Cr), with Löwdin's projections of the states", "program": "our DFT code", "known_error": "In our tests on eleven compounds of Cr to Ni, VASP's U, which acts on other orbitals than our DFT code's, gave the d states 1 to 9 points more of the valence edge, in one made the lowest empty state another band's, and moved the d states' centre up by up to 0.4 eV and the anion's p down by up to 0.6 in the five where those were compared, while another choice of orbitals often changes a share by 10 to 60% of itself."}, "notes": ["Our DFT code projects the states on free atoms' orbitals, made orthogonal by Löwdin's method, and our own script averages over energy, so counts and shares are approximate.", "A shell's centre is the mean energy of the middle 80% of its filled states, over all its element's atoms, and its marks are the means around their 10% and 90% points. Its count includes its share of the bonds, so a formally empty shell has one too.", "What a shell has below the lowest energy that is counted, as in the 2s bands of N, O and F, is left out, so its count can be short.", "Energies are from the valence-band top, and states are counted down to −12 eV. A shell may have gaps between its marks, so its centre is a mean and needn't be a level. Weight in a distant band can pull a mark far out, and the centre too.", "The U lowers the filled states of the shell that it acts on and raises the empty ones, so these figures depend on its size.", "The shares of the highest filled and the lowest empty state are means over any states that are degenerate with them. Those within 0.3 eV can differ, since a flatter band nearby can outweigh that state.", "The rest of the states lies in shells that aren't named, such as most elements' outer s, or in no orbital, as between the atoms. Most metals' empty p shells aren't projected on, so their neighbours' counts and shares take in part of that weight.", "The empty d shell of Ca is projected on for the shares, and not for the counts.", "The d shell of Ca is wide enough to take in part of the neighbours' states, so its weight in the filled states can be too high.", "The remaining notes are on the crystal's structure and ground state.", "r²SCAN+U can choose the wrong magnetic order, or give one to a crystal that really has none."], "caution": "The crystal's structure or ground state is in some doubt; see the notes after the results.", "structure": {"cell": {"a": 6.238, "b": 7.099, "c": 10.962}, "sites": [["Ca", "4c", 0.1192, 0.25, 0], ["Ca", "4d", 0.3602, 0.5294, 0.25], ["Cr", "4c", 0.6227, 0.25, 0], ["Cl", "4d", 0.0254, 0.8261, 0.25], ["O", "8e", 0.2104, 0.5693, 0.0333], ["O", "8e", 0.4565, 0.2368, 0.6227]], "relaxed_in": "r²SCAN+U (U = 1 eV on Cr)", "starting_structure": "a measured one from the Crystallography Open Database"}, "values": {"filled_shells": {"Cr 3d": {"electrons_per_atom": 3.9, "centre_eV": -4.94, "lower_mark_eV": -5.8, "upper_mark_eV": -1.3}, "Cl 3p": {"electrons_per_atom": 5.7, "centre_eV": -2.89, "lower_mark_eV": -4.2, "upper_mark_eV": -2.1}, "O 2p": {"electrons_per_atom": 5.0, "centre_eV": -3.94, "lower_mark_eV": -5.6, "upper_mark_eV": -2.4}}, "shares_within_0.3_eV_of_the_valence_band_top_percent": {"Cr 3d": 47, "O 2p": 45, "Ca 3d": 3, "Cl 3p": 1, "the rest": 5}, "shares_within_0.3_eV_of_the_conduction_band_bottom_percent": {"Cr 3d": 58, "O 2p": 34, "Ca 3d": 3, "the rest": 5}, "shares_of_the_highest_filled_state_percent": {"Cr 3d": 46, "O 2p": 46, "Ca 3d": 5, "Cl 3p": 1, "the rest": 2}, "shares_of_the_lowest_empty_state_percent": {"Cr 3d": 59, "O 2p": 32, "Ca 3d": 4, "Cl 3p": 1, "the rest": 5}, "other_spins_edge_below_the_valence_band_top_eV": 1.71, "other_spins_edge_above_the_conduction_band_bottom_eV": 0.88, "top_and_bottom_have_opposite_spins": false}, "ground_state": {"method": "r²SCAN+U", "program": "our DFT code", "energy_above_hull_meV_per_atom": 0, "magnetic_order": "ferromagnetic", "kind_of_order_is_decided_in_this_method": false}, "notes_on_the_results": {"notes": ["The remaining notes are on the crystal's structure and ground state.", "The magnetic order is undecided, since the lowest states are too close to rank with confidence.", "The gap depends on the order: in r²SCAN+U and on the same k-points, another state, with opposed spins and no net moment, has a gap that is 0.06 eV wider.", "The electrons with a U may settle in several states, and this is the lowest that a search found in this cell.", "In our tests on oxides of tetravalent or pentavalent Cr, so narrow a gap in r²SCAN with a U was typically a quarter of HSE06's. So it may be several times too narrow, though the only one that we could set against measurement was too wide."]}, "run_times": {"this_property": ["Our DFT code, r²SCAN+U single point with density of states, 2 runs (32 atoms, 60 k-points, 360-point k-mesh for the density of states, spin-polarised): 1.9 to 2.1 min each on 16 vCPUs (AMD EPYC).", "Of these, the runs added for the analysis of the shells (methods run: r²SCAN+U) used 30 vCPU-minutes.", "Of these, the runs added for the analysis of the band edges (methods run: r²SCAN+U) used 34 vCPU-minutes.", "A calculation may also rest on runs that weren't added for it."]}}